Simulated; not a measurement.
{"series": "Loss of a proton from Ru(III) with n × phosphate, at a net charge of +3 − n", "what_changes": "the number of ligands, n", "about": "These values are gathered from the members' own records, and the series may have further members that aren't given here. A pair of members is compared in the methods that have both. The methods disagree on it if two put it in opposite orders, each by more than any stated margin, and it's otherwise too close to tell if one is within that margin. Signs are counted likewise. A percentage is null where the mean size is within the margin. Agreement between methods doesn't show that they're right.", "quantities": [{"quantity": "pKa, with 12 outer waters", "methods_and_checks": ["Single points in def2-TZVPD and SMD water, with any CCSD(T) in a local approximation (DLPNO) and near its basis limit, on B3LYP-D4's structures and vibrations of the lowest forms that a learned potential proposed, at 25 °C. Any CCSD(T) has ωB97M-V's outer waters. All methods share their arrangements, which scatter by about 6 kJ/mol a solute, so small differences between members may be chance. Against 183 pKa values of complexes and oxoacids that were measured, or follow from measured constants, ωB97M-V's values with 12 outer waters were 1.6 powers of ten off on average (26% of their mean size), with a mean error of −0.3. The other methods' average misses were: PBE0-D3(BJ) 2.2, r²SCAN-D4 2.6, CCSD(T) 2.1 (on 81). Between like-charged cases that differ only in the ion or the ligand, the 1548 changes were off by 55% of their measured mean size, and 90% of the 1221 of a power of ten or more had the right sign. Within one oxidation state, the 563 changes were off by 80% of their measured mean size, and 85% of the 362 of a power of ten or more had the right sign. The check of ωB97M-V, whose marks were 2 powers of ten, 50% and 85%, was missed. "], "members": [{"member": "n = 1", "note": "[Ru(H₂PO₄)(H₂O)₅]²⁺ ⇌ [Ru(HPO₄)(H₂O)₅]⁺ + H⁺.", "ωB97M-V": 0.0, "PBE0-D3(BJ)": -0.3, "r²SCAN-D4": -1.8}, {"member": "n = 2", "note": "[Ru(H₂PO₄)₂(H₂O)₄]⁺ ⇌ [Ru(H₂PO₄)₂(OH)(H₂O)₃] + H⁺.", "ωB97M-V": 6.1, "PBE0-D3(BJ)": 4.8, "r²SCAN-D4": 4.7}], "agreement": {"margin": 0.5, "all methods": {"on_each_member's_sign": {"agree": 1, "disagree": 0, "too_close_to_tell": 1}, "on_each_pair's_order": {"agree": 1, "disagree": 0}}, "PBE0-D3(BJ) against ωB97M-V": {"on_each_member's_sign": {"agree": 1, "disagree": 0, "too_close_to_tell": 1}, "on_each_pair's_order": {"agree": 1, "disagree": 0}, "mean_difference": -0.8, "mean_absolute_difference_as_percent_of_the_mean_size": 26.2, "mean_absolute_difference_in_changes_between_members_as_percent_of_their_mean_size": 16.4}, "r²SCAN-D4 against ωB97M-V": {"on_each_member's_sign": {"agree": 1, "disagree": 0, "too_close_to_tell": 1}, "on_each_pair's_order": {"agree": 1, "disagree": 0}, "mean_difference": -1.6, "mean_absolute_difference_as_percent_of_the_mean_size": 52.5, "mean_absolute_difference_in_changes_between_members_as_percent_of_their_mean_size": 6.6}}}, {"quantity": "pKa, with no outer waters", "methods_and_checks": ["Single points in def2-TZVPD and SMD water, with any CCSD(T) in a local approximation (DLPNO) and near its basis limit, on B3LYP-D4's structures and vibrations of the lowest forms that a learned potential proposed, at 25 °C. Each species' form was chosen by ωB97M-V, allowing for outer waters, and so needn't be its lowest without them, or in another method. Against 184 pKa values of complexes and oxoacids that were measured, or follow from measured constants, ωB97M-V's values with no outer waters were 3.7 powers of ten off on average (61% of their mean size), with a mean error of −1.6. The other methods' average misses were: PBE0-D3(BJ) 3.7, r²SCAN-D4 3.6, LC-ωPBE-D3(BJ) 3.8, CCSD(T) 4.3 (on 98). Between like-charged cases that differ only in the ion or the ligand, the 1583 changes were off by 91% of their measured mean size, and 87% of the 1256 of a power of ten or more had the right sign. Within one oxidation state, the 564 changes were off by 118% of their measured mean size, and 85% of the 363 of a power of ten or more had the right sign. The check of ωB97M-V, whose marks were 2 powers of ten, 50% and 85%, was missed. "], "members": [{"member": "n = 1", "note": "[Ru(H₂PO₄)(H₂O)₅]²⁺ ⇌ [Ru(HPO₄)(H₂O)₅]⁺ + H⁺.", "ωB97M-V": -3.8, "PBE0-D3(BJ)": -2.2, "r²SCAN-D4": -4.0, "LC-ωPBE-D3(BJ)": -1.5}, {"member": "n = 2", "note": "[Ru(H₂PO₄)₂(H₂O)₄]⁺ ⇌ [Ru(H₂PO₄)₂(OH)(H₂O)₃] + H⁺.", "ωB97M-V": -0.5, "PBE0-D3(BJ)": 1.9, "r²SCAN-D4": 0.2, "LC-ωPBE-D3(BJ)": 2.4}], "agreement": {"margin": 0.5, "all methods": {"on_each_member's_sign": {"agree": 1, "disagree": 0, "too_close_to_tell": 1}, "on_each_pair's_order": {"agree": 1, "disagree": 0}}, "PBE0-D3(BJ) against ωB97M-V": {"on_each_member's_sign": {"agree": 1, "disagree": 0, "too_close_to_tell": 1}, "on_each_pair's_order": {"agree": 1, "disagree": 0}, "mean_difference": 2.0, "mean_absolute_difference_as_percent_of_the_mean_size": 93.0, "mean_absolute_difference_in_changes_between_members_as_percent_of_their_mean_size": 24.2}, "r²SCAN-D4 against ωB97M-V": {"on_each_member's_sign": {"agree": 1, "disagree": 0, "too_close_to_tell": 1}, "on_each_pair's_order": {"agree": 1, "disagree": 0}, "mean_difference": 0.25, "mean_absolute_difference_as_percent_of_the_mean_size": 20.9, "mean_absolute_difference_in_changes_between_members_as_percent_of_their_mean_size": 27.3}, "LC-ωPBE-D3(BJ) against ωB97M-V": {"on_each_member's_sign": {"agree": 1, "disagree": 0, "too_close_to_tell": 1}, "on_each_pair's_order": {"agree": 1, "disagree": 0}, "mean_difference": 2.6, "mean_absolute_difference_as_percent_of_the_mean_size": 120.9, "mean_absolute_difference_in_changes_between_members_as_percent_of_their_mean_size": 18.2}}}]}